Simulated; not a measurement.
{"formula": "KNaTeO3·3H2O", "space_group": "P31c", "property": "phonon spectrum", "method": {"name": "harmonic phonons by finite displacements in r²SCAN", "program": "The DFT code for the forces and phonopy 4.13 for the dynamical matrices, with our own scripts for the force constants, their interpolation and the sums", "known_error": "In our tests of r²SCAN on insulators without moments, the highest optical frequency at Γ, without any longitudinal shift, was typically 1.3% from the measured one (91 crystals) and the entropy at 298 K 1.2% (62), with nine in ten within about 6 and 4%, but one soft polar mode was 30% too low. Those tests had phonopy's usual interpolation, and not this one, which hasn't been tested against measurement. It's least sure for the softest sound waves, which it can make too stiff or too soft, and so for the displacements, above all in layers, chains or molecules."}, "notes": ["The force constants are from frozen waves at 4 distinct wavevectors, on a superlattice that is at least 13 Å across.", "The LO–TO splitting is from Born charges and ε∞ found by perturbation theory with r²SCAN.", "The optical frequencies at Γ are without the shift of the longitudinal modes.", "The sums over the modes are given whether or not the crystal survives to each temperature, and leave out anharmonicity and thermal expansion.", "An instability between the calculated wavevectors could be missed, as could a weak one to a uniform strain.", "The Debye temperature is that of a Debye spectrum with the same mean frequency, and can lie far from the usual one, which rests on the sound waves.", "The values leave out spin–orbit coupling.", "The remaining notes are on the crystal's structure and ground state.", "The gap in r²SCAN is typically 20 to 30% too narrow, by our tests."], "structure": {"cell": {"a": 6.518, "c": 8.863}, "sites": [["K", "2b", "1/3", "2/3", 0], ["Na", "2b", "1/3", "2/3", 0.4283], ["H", "6c", 0.0232, 0.4319, 0.707], ["H", "6c", 0.0565, 0.6829, 0.6971], ["Te", "2a", 0, 0, 0.4694], ["O", "6c", 0.0049, 0.5491, 0.2648], ["O", "6c", 0.0937, 0.2888, 0.5657]], "relaxed_in": "r²SCAN", "starting_structure": "a measured one from the Crystallography Open Database"}, "values": {"has_imaginary_modes": false, "highest_frequency_cm-1": 3430, "optical_frequencies_at_gamma_cm-1": [58, 58, 86, 86, 92, 103, 104, 104, 110, 120, 124, 124, 131, 134, 134, 141, 141, 158, 159, 159, 173, 174, 174, 187, 190, 190, 202, 207, 207, 211, 215, 224, 224, 257, 257, 266, 266, 288, 300, 323, 323, 326, 326, 344, 379, 606, 610, 632, 632, 648, 648, 698, 698, 713, 715, 715, 716, 758, 767, 780, 780, 781, 781, 900, 900, 902, 902, 969, 982, 1674, 1674, 1676, 1676, 1712, 1726, 3247, 3247, 3249, 3251, 3251, 3260, 3375, 3375, 3378, 3378, 3392, 3420], "highest_longitudinal_frequency_at_gamma_cm-1": 3428, "frequencies_at_zone_boundary_cm-1": {"A": [43, 43, 43, 43, 68, 68, 98, 98, 98, 98, 106, 106, 126, 126, 126, 126, 126, 126, 151, 151, 151, 151, 170, 170, 181, 181, 181, 181, 197, 197, 215, 215, 215, 215, 216, 216, 263, 263, 263, 263, 298, 298, 324, 324, 324, 324, 379, 379, 608, 608, 639, 639, 639, 639, 708, 708, 708, 708, 716, 716, 769, 769, 781, 781, 781, 781, 901, 901, 901, 901, 980, 980, 1675, 1675, 1675, 1675, 1728, 1728, 3249, 3249, 3249, 3249, 3260, 3260, 3376, 3376, 3376, 3376, 3425, 3425], "M": [56, 59, 65, 68, 74, 77, 78, 89, 98, 104, 108, 111, 116, 125, 130, 137, 139, 139, 144, 151, 152, 164, 165, 172, 178, 181, 186, 190, 191, 197, 202, 203, 204, 217, 221, 232, 265, 267, 272, 282, 291, 296, 317, 323, 333, 338, 341, 347, 616, 621, 637, 642, 655, 678, 697, 698, 704, 722, 733, 734, 757, 758, 765, 775, 794, 808, 899, 902, 922, 925, 957, 963, 1674, 1676, 1683, 1685, 1702, 1705, 3242, 3244, 3260, 3261, 3266, 3270, 3377, 3378, 3382, 3382, 3405, 3428], "L": [57, 57, 62, 62, 72, 72, 90, 90, 97, 97, 110, 110, 121, 121, 130, 130, 138, 138, 156, 156, 164, 164, 170, 170, 174, 174, 183, 183, 194, 194, 198, 198, 221, 221, 224, 224, 264, 264, 277, 277, 294, 294, 320, 320, 336, 336, 345, 345, 618, 618, 639, 639, 668, 668, 698, 698, 711, 711, 735, 735, 757, 757, 770, 770, 800, 800, 901, 901, 924, 924, 960, 960, 1675, 1675, 1684, 1684, 1704, 1704, 3243, 3243, 3259, 3259, 3269, 3269, 3377, 3377, 3383, 3383, 3415, 3415]}, "dispersion_cm-1": {"(ζ, 0, 0)": {"ζ = 0": [0, 0, 0, 58, 58, 86, 92, 94, 103, 104, 105, 110, 120, 124, 125, 131, 134, 134, 141, 141, 158, 159, 164, 173, 174, 174, 187, 190, 202, 202, 207, 211, 213, 215, 224, 225, 257, 265, 266, 266, 288, 300, 323, 324, 326, 333, 344, 379, 606, 610, 632, 632, 648, 652, 698, 713, 714, 715, 716, 733, 758, 767, 780, 781, 781, 812, 900, 902, 902, 910, 969, 982, 1675, 1675, 1676, 1677, 1712, 1726, 3247, 3249, 3250, 3251, 3260, 3272, 3375, 3377, 3378, 3392, 3420, 3420], "ζ = 1/4*": [35, 37, 56, 62, 67, 81, 84, 94, 100, 105, 111, 112, 113, 121, 126, 132, 134, 142, 145, 147, 151, 156, 166, 174, 177, 182, 188, 193, 197, 199, 201, 203, 211, 212, 225, 228, 263, 266, 268, 271, 291, 298, 320, 323, 330, 333, 343, 365, 611, 615, 633, 645, 652, 656, 695, 706, 713, 720, 724, 729, 760, 762, 773, 778, 790, 810, 899, 902, 910, 917, 964, 974, 1674, 1676, 1679, 1679, 1708, 1716, 3244, 3245, 3256, 3256, 3263, 3272, 3376, 3377, 3380, 3387, 3412, 3425], "ζ = 1/2": [56, 59, 65, 68, 74, 77, 78, 89, 98, 104, 108, 111, 116, 125, 130, 137, 139, 139, 144, 151, 152, 164, 165, 172, 178, 181, 186, 190, 191, 197, 202, 203, 204, 217, 221, 232, 265, 267, 272, 282, 291, 296, 317, 323, 333, 338, 341, 347, 616, 621, 637, 642, 655, 678, 697, 698, 704, 722, 733, 734, 757, 758, 765, 775, 794, 808, 899, 902, 922, 925, 957, 963, 1674, 1676, 1683, 1685, 1702, 1705, 3242, 3244, 3260, 3261, 3266, 3270, 3377, 3378, 3382, 3382, 3405, 3428]}, "(ζ, ζ, 0)": {"ζ = 0": [0, 0, 0, 58, 58, 86, 92, 94, 103, 104, 105, 110, 120, 124, 125, 131, 134, 134, 141, 141, 158, 159, 164, 173, 174, 174, 187, 190, 202, 202, 207, 211, 213, 215, 224, 225, 257, 265, 266, 266, 288, 300, 323, 324, 326, 333, 344, 379, 606, 610, 632, 632, 648, 652, 698, 713, 714, 715, 716, 733, 758, 767, 780, 781, 781, 812, 900, 902, 902, 910, 969, 982, 1675, 1675, 1676, 1677, 1712, 1726, 3247, 3249, 3250, 3251, 3260, 3272, 3375, 3377, 3378, 3392, 3420, 3420], "ζ = 1/3*": [64, 64, 64, 74, 74, 74, 74, 96, 101, 101, 108, 108, 108, 128, 128, 133, 142, 142, 149, 153, 153, 154, 169, 169, 181, 181, 182, 190, 190, 192, 203, 203, 213, 216, 216, 234, 265, 265, 280, 285, 290, 290, 319, 319, 333, 340, 340, 342, 620, 620, 637, 637, 662, 689, 697, 697, 708, 708, 737, 738, 757, 757, 767, 776, 795, 795, 909, 909, 917, 922, 958, 958, 1677, 1678, 1682, 1682, 1702, 1702, 3242, 3242, 3262, 3262, 3267, 3269, 3378, 3378, 3380, 3380, 3404, 3428], "ζ = 1/2": [56, 59, 65, 68, 74, 77, 78, 89, 98, 104, 108, 111, 116, 125, 130, 137, 139, 139, 144, 151, 152, 164, 165, 172, 178, 181, 186, 190, 191, 197, 202, 203, 204, 217, 221, 232, 265, 267, 272, 282, 291, 296, 317, 323, 333, 338, 341, 347, 616, 621, 637, 642, 655, 678, 697, 698, 704, 722, 733, 734, 757, 758, 765, 775, 794, 808, 899, 902, 922, 925, 957, 963, 1674, 1676, 1683, 1685, 1702, 1705, 3242, 3244, 3260, 3261, 3266, 3270, 3377, 3378, 3382, 3382, 3405, 3428]}, "(0, 0, ζ)": {"ζ = 0": [0, 0, 0, 58, 58, 86, 86, 93, 103, 104, 104, 120, 120, 124, 124, 131, 134, 134, 141, 141, 159, 159, 166, 173, 174, 174, 187, 190, 190, 203, 207, 207, 215, 218, 224, 224, 257, 257, 266, 266, 288, 307, 323, 323, 326, 326, 378, 379, 607, 610, 632, 632, 648, 648, 698, 698, 715, 715, 716, 716, 767, 770, 780, 780, 781, 781, 900, 900, 902, 902, 978, 982, 1675, 1675, 1676, 1676, 1726, 1730, 3247, 3247, 3251, 3251, 3260, 3260, 3375, 3375, 3378, 3378, 3420, 3428], "ζ = 1/4*": [23, 23, 36, 55, 55, 90, 90, 93, 96, 103, 103, 115, 122, 123, 123, 130, 132, 132, 144, 144, 157, 157, 167, 173, 176, 176, 187, 187, 190, 202, 209, 209, 216, 217, 222, 222, 259, 259, 265, 265, 291, 305, 324, 324, 325, 325, 379, 379, 607, 610, 634, 634, 645, 645, 701, 701, 713, 713, 716, 716, 768, 770, 780, 780, 781, 781, 900, 900, 902, 902, 978, 981, 1675, 1675, 1676, 1676, 1727, 1729, 3247, 3247, 3250, 3250, 3260, 3260, 3375, 3375, 3377, 3377, 3422, 3427], "ζ = 1/2": [43, 43, 43, 43, 68, 68, 98, 98, 98, 98, 106, 106, 126, 126, 126, 126, 126, 126, 151, 151, 151, 151, 170, 170, 181, 181, 181, 181, 197, 197, 215, 215, 215, 215, 216, 216, 263, 263, 263, 263, 298, 298, 324, 324, 324, 324, 379, 379, 608, 608, 639, 639, 639, 639, 708, 708, 708, 708, 716, 716, 769, 769, 781, 781, 781, 781, 901, 901, 901, 901, 980, 980, 1675, 1675, 1675, 1675, 1728, 1728, 3249, 3249, 3249, 3249, 3260, 3260, 3376, 3376, 3376, 3376, 3425, 3425]}}, "density_of_states": {"bin_width_cm-1": 200, "percent_of_modes": [34, 20, 0, 19, 7, 0, 0, 0, 7, 0, 0, 0, 0, 0, 0, 0, 11, 2]}, "mean_frequency_cm-1": 857, "mean_frequency_by_element_cm-1": {"K": 118, "Na": 184, "H": 1694, "Te": 173, "O": 370}, "debye_temperature_of_the_mean_frequency_K": 1644, "widest_gap_cm-1": 1512, "branch_groups": [{"branches": 36, "range_cm-1": [0, 234], "kinetic_energy_percent": {"O": 53, "K": 16, "Na": 14, "Te": 13}}, {"branches": 6, "range_cm-1": [257, 307], "kinetic_energy_percent": {"O": 77, "Na": 12}}, {"branches": 6, "range_cm-1": [317, 379], "kinetic_energy_percent": {"O": 89}}, {"branches": 2, "range_cm-1": [606, 621], "kinetic_energy_percent": {"H": 85, "O": 13}}, {"branches": 10, "range_cm-1": [632, 747], "kinetic_energy_percent": {"H": 62, "O": 34}}, {"branches": 6, "range_cm-1": [756, 812], "kinetic_energy_percent": {"H": 64, "O": 33}}, {"branches": 4, "range_cm-1": [899, 925], "kinetic_energy_percent": {"H": 97}}, {"branches": 2, "range_cm-1": [957, 982], "kinetic_energy_percent": {"H": 95}}, {"branches": 4, "range_cm-1": [1674, 1685], "kinetic_energy_percent": {"H": 93}}, {"branches": 2, "range_cm-1": [1702, 1730], "kinetic_energy_percent": {"H": 94}}, {"branches": 6, "range_cm-1": [3242, 3274], "kinetic_energy_percent": {"H": 94}}, {"branches": 4, "range_cm-1": [3375, 3392], "kinetic_energy_percent": {"H": 94}}, {"branches": 2, "range_cm-1": [3402, 3430], "kinetic_energy_percent": {"H": 94}}], "zero_point_energy_meV_per_atom": 159.4, "vibrational_free_energy_meV_per_atom": {"50 K": 159, "100 K": 157, "200 K": 148, "298 K": 132, "600 K": 55, "1000 K": -91}, "vibrational_entropy_J_per_K_mol_atoms": {"50 K": 1.8, "100 K": 5.7, "200 K": 12.7, "298 K": 18.1, "600 K": 29.8, "1000 K": 40.0}, "isochoric_heat_capacity_J_per_K_mol_atoms": {"50 K": 3.5, "100 K": 7.9, "200 K": 12.2, "298 K": 14.8, "600 K": 18.7, "1000 K": 20.9}, "isochoric_specific_heat_at_298_K_J_per_g_K": 0.761, "mean_on_site_force_constant_N_per_m": {"K": 38, "Na": 51, "H": 250, "Te": 535, "O": 355}, "rms_displacement_along_one_axis_at_298_K_Å": {"K": 0.141, "Na": 0.127, "H": 0.174, "Te": 0.108, "O": 0.14}, "rms_displacement_along_one_axis_at_0_K_Å": {"K": 0.064, "Na": 0.068, "H": 0.134, "Te": 0.04, "O": 0.073}, "rms_displacement_by_axis_at_298_K_Å": {"K": {"c": 0.134, "perpendicular to c": 0.144}, "Na": {"c": 0.131, "perpendicular to c": 0.125}, "H": {"c": 0.181, "perpendicular to c": 0.171}, "Te": {"c": 0.104, "perpendicular to c": 0.11}, "O": {"c": 0.144, "perpendicular to c": 0.138}}}, "ground_state": {"method": "r²SCAN", "program": "dft", "energy_above_hull_meV_per_atom": 0, "magnetic_order": "none"}, "notes_on_the_results": {"notes": ["For the interpolation, each force constant, apart from the dipoles' part, which is summed by Ewald's method, is shared among its pair's periodic images, with weights that fall as the seventh power of their distance, and the shares are then adjusted to meet Born and Huang's conditions of rotational invariance and zero stress. That leaves the modes at the superlattice's own wavevectors as they were calculated.", "The zone's boundary is listed only where a wave doubles the cell. The softest mode there has 53% of its kinetic energy on Te, 28% on O and 11% on K, and moves the atoms mostly perpendicular to c. Te moves furthest.", "The dispersion's lines are in the reciprocal axes of the conventional cell, and run from Γ up to the wave that doubles the primitive cell. A point with * is interpolated, which is least sure for the lowest branches, and can make a real mode imaginary, or an imaginary one real. At ζ = 0 the longitudinal modes have their shift for that direction."]}, "run_times": {"this_property": ["r²SCAN single point, 31 runs (30 atoms, 24 k-points): 18 to 21 s each on 4 vCPUs (AMD EPYC), summing to 10 min.", "r²SCAN single point, 105 runs (60 atoms, 12 k-points): 8 to 17 s each on 16 vCPUs (AMD EPYC), summing to 22 min.", "r²SCAN DFPT permittivity and Born charges with their ground state (30 atoms, 24 k-points, further k-points of its own for the field's response): 12 s on 16 vCPUs (AMD EPYC).", "phonopy, phonon spectrum and thermal properties from given force constants (30 atoms): 26 s on 4 vCPUs (Intel Xeon).", "phonopy, phonon spectrum and thermal properties from given force constants (30 atoms): 60 s on 1 vCPU (Intel Xeon).", "phonopy, phonon density of states from given force constants (30 atoms): 21 s on 1 vCPU (Intel Xeon).", "phonopy, phonon dispersion from given force constants (30 atoms): 1 s on 1 vCPU (Intel Xeon).", "Together these used 6.7 vCPU-hours."]}}